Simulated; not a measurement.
{"formula": "Ba2Tb2Cu2Ti2O11", "space_group": "P4/mmm", "property": "relaxed structure and formation energy", "method": {"name": "r²SCAN", "program": "our DFT code", "known_error": "On compounds of trivalent lanthanides with 4f in the core in our tests, it missed measured volumes by 1.5% and five formation enthalpies by 0.1 eV per atom on average. Its competing phases and elements may have used any of our builds. Put on one zero, their energies agreed within 0.13 meV per atom in nine of ten, but about one magnetic run in fifty ended in another state."}, "notes": ["A learned potential took the relaxation's first steps, and DFT finished it. No distortion of lower symmetry was looked for, except any that an order of spins or orbitals brings, so the crystal may be unstable against one.", "The hull is built from a list of measured and predicted phases of these elements, in the same method. Most of those were relaxed by a learned potential and then loosely by DFT, which in a few left the potential's cell as it was.", "A label such as Tb1 counts that element's sites, in the structure's order.", "Our list of phases has no other structure of this formula, so none was compared.", "Tb is calculated as trivalent, with its 4f electrons held in the core, so their moment and levels are left out. Its PAW file is pslibrary's, regenerated with an added f projector that was set by agreement with VASP.", "Holding 4f in the core leaves false steps in formation energy from one lanthanide to the next. In our tests against measurement, and relative to La₂O₃, the sesquioxides in plain r²SCAN are bound too weakly by 0.4 eV for each Pr, 0.25 for Nd and 0.1 for Sm, and too strongly by up to 0.1 for Tb to Er and 0.2 for Tm. Gd's and Lu's, with 4f in the valence, are 0.15 and 0.2 too weak on that scale. The steps are smaller in alloys. The energy above the hull mostly cancels these steps. A frozen 4f shell overstates the lanthanides' contraction. In our r²SCAN tests against measured cells, insulators' volumes were typically 2% too large with Pr or Nd and 1 to 2% too small with Dy to Tm, against 0.5% too large with Y, La or Lu. Tb's filled 4f level can really lie above the anions' bands, and narrow the gap greatly. Tb₂O₃'s measured optical gap is 3.8 eV (quoted by Gillen et al., arXiv:1208.0503), while in our test HSE06 gave 5.1 with Tb's 4f shell frozen.", "Its gap is called direct or indirect in the zone of the magnetic cell, which is twice as large as the crystal's primitive cell and folds its bands.", "r²SCAN can choose the wrong magnetic order, or give one to a crystal that really has none."], "caution": "Some of these results are doubtful; see the notes after them.", "values": {"formation_energy_eV_per_atom": -2.937, "energy_above_hull_meV_per_atom": 38, "band_gap_eV": 0.51, "gap_is_direct": false, "least_direct_gap_eV": 1.21, "density_g_per_cm3": 6.99, "volume_Å3_per_atom": 12.39, "magnetic_order_without_4f_moments": "antiferromagnetic", "kind_of_order_is_decided_in_this_method": true, "net_moment_without_4f_moments_μB_per_formula_unit": 0.0, "dimensions_of_bonding": 3, "is_polar": false, "nearest_neighbours_Å": {"Ti–O": 1.86, "Cu–O": 1.94, "Tb–O": 2.41, "Ba–O": 2.77}, "neighbours": {"Ba": "12 O (4 at 2.77, 4 at 2.93 and 4 at 3.15 Å) [distorted BaO₁₂ cuboctahedron]", "Tb1": "12 O (8 at 2.60 and 4 at 2.74 Å) [TbO₁₂ cuboctahedron]", "Tb2": "8 O at 2.41 Å [TbO₈ cube]", "Cu": "5 O (4 at 1.94 and 1 at 2.44 Å) [CuO₅ square pyramid]", "Ti": "6 O (1 at 1.86, 4 at 1.95 and 1 at 1.96 Å) [TiO₆ octahedron, angles 83 to 97°]", "O1": "2 Ti at 1.96 Å (180° apart) and 4 Tb at 2.74 Å", "O2": "1 Ti at 1.86 Å, 1 Cu at 2.44 Å (Ti–O–Cu 180°) and 4 Ba at 2.77 Å", "O3": "2 Ti at 1.95 Å (166° apart), 2 Tb at 2.60 Å and 2 Ba at 3.15 Å", "O4": "2 Cu at 1.94 Å (171° apart), 2 Tb at 2.41 Å and 2 Ba at 2.93 Å"}, "shortest_distances_of_other_pairs_Å": {"Tb–Cu": 3.17, "Cu–Cu": 3.19, "Tb–Ti": 3.37, "Ba–Cu": 3.42, "Ba–Ti": 3.54, "Ba–Tb": 3.64, "Ba–Ba": 3.87, "Tb–Tb": 3.87, "Ti–Ti": 3.87}, "lowest_mixture_of_other_formulas": [{"formula": "BaTiO3", "space_group": "R3m", "share_of_atoms": 0.526, "formation_energy_eV_per_atom": -3.408, "structure_is_from": "the Materials Project"}, {"formula": "Tb2O3", "space_group": "Ia-3", "share_of_atoms": 0.263, "formation_energy_eV_per_atom": -3.871, "structure_is_from": "the Materials Project"}, {"formula": "CuO", "space_group": "C2/c", "share_of_atoms": 0.21, "formation_energy_eV_per_atom": -0.771, "structure_is_from": "the Materials Project"}], "energy_above_that_mixture_meV_per_atom": 38}, "structure": {"cell": {"a": 3.873, "c": 15.694}, "sites": [["Ba", "2g", 0, 0, 0.2683], ["Tb", "1a", 0, 0, 0], ["Tb", "1b", 0, 0, 0.5], ["Cu", "2h", 0.5, 0.5, 0.3984], ["Ti", "2h", 0.5, 0.5, 0.125], ["O", "1c", 0.5, 0.5, 0], ["O", "2h", 0.5, 0.5, 0.2432], ["O", "4i", 0, 0.5, 0.1103], ["O", "4i", 0, 0.5, 0.4083]], "relaxed_in": "r²SCAN", "before_relaxation": {"source": "a calculated one from the Materials Project", "space_group": "P4/mmm", "cell": {"a": 3.907, "c": 15.956}, "sites": [["Ba", "2g", 0, 0, 0.2674], ["Tb", "1a", 0, 0, 0], ["Tb", "1b", 0, 0, 0.5], ["Cu", "2h", 0.5, 0.5, 0.3978], ["Ti", "2h", 0.5, 0.5, 0.1234], ["O", "1c", 0.5, 0.5, 0], ["O", "2h", 0.5, 0.5, 0.241], ["O", "4i", 0, 0.5, 0.1089], ["O", "4i", 0, 0.5, 0.4088]]}}, "notes_on_the_results": {"notes": ["Through its 12 O, Ba shares faces with 4 Ba, 2 Tb, 4 Cu and 4 Ti, and corners with 4 Ba and 8 Tb. Through its 12 O, Tb1 shares faces with 2 Ba, 4 Tb and 8 Ti, and corners with 8 Ba and 4 Tb. Through its 8 O, Tb2 shares faces with 2 Ba, edges with 4 Tb and 8 Cu, and corners with 8 Ba. Through its 5 O, Cu shares faces with 4 Ba, edges with 4 Tb, and corners with 4 Cu (Cu–O–Cu 171°) and 1 Ti. Through its 6 O, Ti shares faces with 4 Ba and 4 Tb, and corners with 1 Cu and 5 Ti (Ti–O–Ti 166 to 180°).", "The formation energy is relative to bcc Ba, hcp Tb (taken without spin, though weak 5d moments would lower that metal by about 20 meV per atom in r²SCAN with 4f frozen), fcc Cu, ω-Ti (lower in r²SCAN than its usual form) and O₂ molecules.", "The relaxed crystal is itself among the listed phases, one from the Materials Project, and the Materials Project or the COD lists a sample in its space group.", "Without a U, the gap in r²SCAN of a compound with moments on an open d shell can be several times too narrow."]}, "run_times": {"relaxation_and_ground_state": ["The learned potential PET-OMat, first guess at the structure, which DFT may not use (19 atoms): 7 s on 4 vCPUs (Intel Xeon).", "Our DFT code, r²SCAN single point, 7 runs (19 atoms): from 16 s (144 k-points, light settings) to 73 s (144 k-points, spin-polarised, light settings) on 4 vCPUs (AMD EPYC), summing to 4.4 min.", "Our DFT code, r²SCAN single point, 7 runs (spin-polarised): from 18 s to 34 s (both of those: 38 atoms, 72 k-points, light settings) on 16 vCPUs (AMD EPYC), summing to 2.8 min.", "Our DFT code, r²SCAN relaxation, 3 runs (spin-polarised): from 26 s (19 atoms, 196 k-points, 6 steps) to 42 s (38 atoms, 100 k-points, 5 steps) on 16 vCPUs (AMD EPYC), summing to 1.7 min.", "Our DFT code, r²SCAN single point (19 atoms, 36 k-points, spin-polarised): 18 s on 4 vCPUs (AMD EPYC).", "Our DFT code, r²SCAN relaxation (19 atoms, 196 k-points, spin-polarised, 8 steps): 33 s on 16 vCPUs (AMD EPYC).", "Our DFT code, r²SCAN single point with band energies, 5 runs (38 atoms, 100 k-points, spin-polarised): from 32 s (bands at 7 k-points) to 55 s (bands at 42 k-points) on 16 vCPUs (AMD EPYC), summing to 3.1 min.", "Together these used 2.5 vCPU-hours."]}}